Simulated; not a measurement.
{"formula": "Rb2Au(HF2)F4", "space_group": "I4/mmm", "property": "band gap", "method": {"name": "HSE06, without phonons or spin–orbit coupling, but for the values that name the coupling", "program": "dft", "known_error": "In our one test on a compound with trivalent Cu, Ag or Au, the mixed-valent AgO, HSE06's gap was a few tenths of an eV narrower than the measured one, though it often overstates other metals' gaps between d levels."}, "notes": ["If this gap lies between the filled and the empty d levels of Au, excitations within that shell can absorb light far below it.", "The change that spin–orbit coupling makes to the gap is from HSE06 made self-consistent with it.", "Coordinates of k are in the reciprocal axes of the conventional cell."], "values": {"band_gap_eV": 4.06, "gap_type": "indirect, but nearly direct", "valence_top_at": "zone-boundary point k = (0.5, 0, 0.5)", "conduction_bottom_at": "zone-boundary point k = (0.5, 0.5, 0.5)", "least_direct_gap_eV": 4.07, "least_direct_gap_at": "zone-boundary point k = (0.5, 0.5, 0.5)", "band_gap_with_spin_orbit_eV": 4.07, "gap_type_with_spin_orbit": "direct, or nearly so", "least_direct_gap_with_spin_orbit_eV": 4.07}, "structure": {"cell": {"a": 6.406, "c": 7.821}, "sites": [["Rb", "4d", 0, 0.5, 0.25], ["Au", "2a", 0, 0, 0], ["H", "2b", 0, 0, 0.5], ["F", "4e", 0, 0, 0.353], ["F", "8h", 0.2133, 0.2133, 0]], "relaxed_in": "r²SCAN", "starting_structure": "a calculated one from the Alexandria database"}, "ground_state": {"method": "r²SCAN", "program": "dft", "energy_above_hull_meV_per_atom": 43, "band_gap_eV": 2.56, "band_gap_with_spin_orbit_eV": 2.54, "magnetic_order": "none"}, "notes_on_the_results": {"notes": ["In hindsight, the test on AgO probably shows no error of HSE06's."]}, "run_times": {"this_property": ["HSE06 single point with band energies, 2 runs (10 atoms): 17 s (75 k-points, bands at 4 k-points) and 20 s (3×3×3 k-mesh, bands at 2 k-points) on 16 vCPUs (Intel Xeon).", "HSE06+SOC single point with band energies (10 atoms, 3×3×3 k-mesh, bands at 2 k-points): 47 s on 16 vCPUs (Intel Xeon).", "Together these used 22 vCPU-minutes."]}}